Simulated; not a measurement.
{"series": "Loss of CO from RuCp(CO)2Z as a neutral molecule, in the gas", "what_changes": "the ligand Z, which stays", "about": "These values are gathered from the members' own records, and the series may have further members that aren't given here. A pair of members is compared in the methods that have both. The methods disagree on it if two put it in opposite orders, each by more than any stated margin, and it's otherwise too close to tell if one is within that margin. Signs are counted likewise. A percentage is null where the mean size is within the margin. Agreement between methods doesn't show that they're right.", "quantities": [{"quantity": "the reaction's enthalpy at 298 K, in kJ/mol", "methods_and_checks": ["Single points, in Gaussian bases, on PBE0-D3(BJ) structures, with shared vibrational and spin–orbit terms. CCSD(T) is in a triple-zeta basis, with MP2's correction to quadruple zeta. A member may never have been made. The check that follows covers only the members that are marked as within it. On 25 measured binding enthalpies of neutral ligands (mostly CO on transition metals, and amines and ethers on group 13), ωB97M-V is off by a mean of 13 kJ/mol (12%), and misses the marks that were set beforehand."], "members": [{"member": "RuCpH(CO)2 (Z = H)", "note": "It's within the check.", "ωB97M-V": 227.3, "PBE0-D3(BJ)": 257.6, "r²SCAN-D4": 269.1, "ωB97M(2)": 248.0, "CCSD(T)": 240.8}, {"member": "RuCpMe(CO)2 (Z = Me)", "note": "It's within the check.", "ωB97M-V": 193.3, "PBE0-D3(BJ)": 223.2, "r²SCAN-D4": 234.1, "ωB97M(2)": 212.6, "CCSD(T)": 206.0}, {"member": "RuCpEt(CO)2 (Z = Et)", "note": "It's within the check.", "ωB97M-V": 132.9, "PBE0-D3(BJ)": 160.0, "r²SCAN-D4": 174.4, "ωB97M(2)": 144.1, "CCSD(T)": 140.5}, {"member": "RuCp(SiH3)(CO)2 (Z = SiH3, silyl)", "note": "It's within the check.", "ωB97M-V": 175.4, "PBE0-D3(BJ)": 204.0, "r²SCAN-D4": 212.1, "ωB97M(2)": 182.2, "CCSD(T)": 178.9}, {"member": "RuCpCl(CO)2 (Z = Cl)", "note": "It's within the check.", "ωB97M-V": 143.1, "PBE0-D3(BJ)": 167.8, "r²SCAN-D4": 176.3, "ωB97M(2)": 154.9, "CCSD(T)": 145.9}, {"member": "RuCpI(CO)2 (Z = I)", "note": "It's within the check.", "ωB97M-V": 159.8, "PBE0-D3(BJ)": 184.6, "r²SCAN-D4": 190.8, "ωB97M(2)": 171.0, "CCSD(T)": 162.1}], "agreement": {"margin": 4.0, "all methods": {"on_each_member's_sign": {"agree": 6, "disagree": 0}, "on_each_pair's_order": {"agree": 14, "disagree": 0, "too_close_to_tell": 1}}, "PBE0-D3(BJ) against ωB97M-V": {"on_each_member's_sign": {"agree": 6, "disagree": 0}, "on_each_pair's_order": {"agree": 15, "disagree": 0}, "mean_difference": 27.6, "mean_absolute_difference_as_percent_of_the_mean_size": 16.0, "mean_absolute_difference_in_changes_between_members_as_percent_of_their_mean_size": 7.0}, "r²SCAN-D4 against ωB97M-V": {"on_each_member's_sign": {"agree": 6, "disagree": 0}, "on_each_pair's_order": {"agree": 14, "disagree": 0, "too_close_to_tell": 1}, "mean_difference": 37.5, "mean_absolute_difference_as_percent_of_the_mean_size": 21.8, "mean_absolute_difference_in_changes_between_members_as_percent_of_their_mean_size": 13.0}, "ωB97M(2) against ωB97M-V": {"on_each_member's_sign": {"agree": 6, "disagree": 0}, "on_each_pair's_order": {"agree": 15, "disagree": 0}, "mean_difference": 13.5, "mean_absolute_difference_as_percent_of_the_mean_size": 7.9, "mean_absolute_difference_in_changes_between_members_as_percent_of_their_mean_size": 14.8}, "CCSD(T) against ωB97M-V": {"on_each_member's_sign": {"agree": 6, "disagree": 0}, "on_each_pair's_order": {"agree": 15, "disagree": 0}, "mean_difference": 7.07, "mean_absolute_difference_as_percent_of_the_mean_size": 4.1, "mean_absolute_difference_in_changes_between_members_as_percent_of_their_mean_size": 14.1}}}, {"quantity": "the length of the bond that breaks, in Å", "methods_and_checks": ["Relaxed in PBE0-D3(BJ), in the DFT code. On 33 measured gas-phase bond lengths, PBE0-D3(BJ) is off by a mean of 0.009 Å (0.5%), and passes the marks that were set beforehand."], "members": [{"member": "RuCpH(CO)2 (Z = H)", "PBE0-D3(BJ)": 1.856}, {"member": "RuCpMe(CO)2 (Z = Me)", "PBE0-D3(BJ)": 1.852}, {"member": "RuCpEt(CO)2 (Z = Et)", "PBE0-D3(BJ)": 1.851}, {"member": "RuCp(SiH3)(CO)2 (Z = SiH3, silyl)", "PBE0-D3(BJ)": 1.859}, {"member": "RuCpCl(CO)2 (Z = Cl)", "PBE0-D3(BJ)": 1.871}, {"member": "RuCpI(CO)2 (Z = I)", "PBE0-D3(BJ)": 1.871}]}]}